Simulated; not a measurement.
{"material": "amorphous Al₇₀Hf₁₃Si₉La₈ oxynitride with 7% N", "nominal_atomic_percent": {"Al": 27.39, "Hf": 5.09, "La": 3.13, "N": 4.26, "O": 56.61, "Si": 3.52}, "how_its_cells_were_made": "The learned potential PET-MAD-S 1.6 cooled 6 melts of about 99 atoms (starting temperature 3100 to 3600 K) at 69 to 80 K/ps, with its pressure corrected to DFT's, to 45% of their starting temperature, and then to 300 K in a few ps. VASP, in r²SCAN+rVV10 without spin, then relaxed each glass's atoms and volume at 0 K. Springs kept the hot anions from pairing. So fast a quench leaves more disorder than a real glass has, and the composition may really crystallise or unmix.", "cell": "Number 1 of 6. One cell's values scatter about the glass's.", "atoms_in_the_cell": {"Al": 27, "Hf": 5, "La": 3, "N": 4, "O": 57, "Si": 4}, "structure": {"method": "A learned potential's quench, last relaxed in r²SCAN+rVV10 by our DFT code.", "cubic_cell_side_angstrom": 10.507, "positions_angstrom": {"Al": [[3.89, 3.24, 2.91], [1.64, 0.76, 9.43], [8.04, 9.95, 1.37], [0.59, 0.25, 2.15], [6.98, 4.0, 3.9], [3.79, 6.86, 4.0], [0.42, 0.54, 6.62], [3.61, 1.15, 0.49], [5.99, 2.0, 5.44], [7.7, 0.53, 6.98], [3.38, 0.77, 6.67], [9.67, 2.0, 4.3], [9.83, 3.02, 9.36], [4.03, 3.97, 5.72], [8.61, 3.48, 7.04], [6.97, 7.32, 4.08], [0.87, 2.73, 1.44], [0.73, 7.96, 9.5], [5.55, 7.76, 1.53], [9.38, 5.17, 4.64], [9.06, 4.89, 1.38], [3.83, 9.0, 9.18], [9.55, 10.27, 9.28], [1.12, 3.53, 6.46], [1.53, 4.68, 3.51], [5.78, 1.4, 2.26], [6.97, 4.06, 9.38]], "Hf": [[5.79, 8.99, 7.0], [3.83, 3.78, 8.82], [6.21, 5.82, 6.77], [2.75, 6.53, 0.77], [7.85, 7.11, 10.19]], "La": [[10.35, 7.65, 2.8], [9.18, 7.61, 6.91], [2.54, 6.73, 7.07]], "N": [[6.45, 0.05, 5.47], [5.72, 2.63, 3.64], [2.75, 4.17, 7.14], [7.15, 0.36, 2.62]], "O": [[5.7, 4.4, 8.19], [8.17, 3.0, 8.74], [5.37, 7.43, 3.27], [7.65, 2.2, 6.31], [3.95, 8.05, 1.04], [9.0, 0.42, 4.64], [7.63, 9.3, 7.56], [2.98, 2.26, 9.73], [2.42, 6.27, 2.96], [3.19, 5.18, 9.94], [9.43, 0.38, 7.53], [0.65, 4.63, 5.14], [0.94, 7.21, 0.61], [4.83, 7.23, 7.56], [5.5, 0.87, 0.36], [7.99, 8.7, 3.79], [7.36, 4.26, 2.03], [2.97, 3.7, 4.33], [3.13, 10.32, 10.01], [4.2, 5.83, 5.37], [0.02, 1.84, 2.76], [4.64, 4.74, 2.22], [0.38, 2.03, 5.62], [2.9, 8.14, 4.86], [8.39, 5.1, 6.42], [9.3, 8.37, 9.54], [0.76, 9.7, 9.2], [0.85, 9.49, 5.86], [2.64, 7.73, 9.29], [7.58, 5.72, 4.04], [2.95, 0.32, 5.04], [7.92, 0.11, 10.17], [6.03, 6.25, 0.69], [6.65, 7.56, 5.77], [7.01, 8.54, 1.02], [0.49, 6.92, 8.08], [10.34, 3.54, 7.71], [10.19, 3.68, 0.49], [3.91, 9.77, 7.46], [9.77, 9.8, 1.54], [8.69, 3.45, 4.31], [5.93, 4.09, 5.59], [1.39, 9.64, 3.24], [5.75, 3.64, 0.08], [8.16, 5.05, 10.21], [7.35, 6.6, 8.29], [3.99, 1.66, 2.09], [2.12, 3.74, 2.06], [5.63, 9.18, 9.33], [10.42, 1.42, 9.65], [1.85, 1.07, 7.59], [10.26, 5.03, 2.84], [1.62, 1.12, 0.98], [4.44, 2.17, 6.39], [6.33, 0.89, 8.21], [8.86, 6.66, 1.38], [9.88, 6.88, 4.86]], "Si": [[5.95, 4.71, 1.28], [2.06, 9.54, 4.74], [6.34, 0.16, 9.63], [7.56, 10.28, 4.15]]}}, "density": {"method": "The volume that VASP's r²SCAN+rVV10 gave after the learned potential's quench.", "known_error": "It was 4% from the measured density (root mean square) in 45 oxide glasses and dense films.", "g_per_cm3": 4.46}, "thermal_conductivity": {"method": "Calculated by the harmonic theory of Allen and Feldman, in r²SCAN+rVV10 without spin, by our plane-wave PAW DFT code. That relaxed the cell's atoms again at its volume, to 0.003 eV/Å, and found its force constants by perturbation theory, at 500 eV and Γ. They were interpolated to 4×4×4 wavevectors, with the long-ranged forces of the Born charges. A mode's diffusivity sums its couplings to the others by the heat flux, and we gave that sum's delta function a Gaussian's standard deviation of 1.4 meV, which is four spacings of the lower half of the modes. The modes have Bose–Einstein statistics, and the structure is frozen at every temperature. Anharmonicity, the long free paths of sound waves, any electrons' heat and a film's interfaces are left out.", "known_error": "It usually reads low, and it failed its check on films. For about 55 bulk oxide glasses at room temperature, it gave a median 0.8 of the measured value, and 0.65 to 1.1 for eight in ten. About a quarter of those were measured as diffusivities, which we multiplied by our own heat capacities. For 19 oxide and nitride films the median was 0.8 too, but that range was 0.5 to 1.6, and it predicted the changes between one laboratory's films no better than assuming none. In–Zn and In–Ga–Zn oxides read 0.45 to 0.75, and no oxide of Hf or Zr could be checked. Other temperatures are nearly unchecked, and the cold values can be much lower still, as Si₃N₄'s was at 100 K.", "at_300_k_w_per_m_k": 1.1, "along_x_y_and_z_at_300_k_w_per_m_k": [1.22, 0.941, 1.15], "by_temperature_w_per_m_k": {"100 K": 0.434, "150 K": 0.678, "200 K": 0.864, "250 K": 1.0, "300 K": 1.1, "400 K": 1.23, "500 K": 1.31, "600 K": 1.35}}, "dielectric_response": {"method": "Perturbation theory in r²SCAN+rVV10 by our DFT code, on a shifted 2×2×2 mesh, with the ions' part from the harmonic modes at Γ. One soft mode can dominate that part in a cell.", "known_error": "These weren't themselves checked against measurements. In 356 oxide cells both constants were a median 2% above those of a method in VASP, whose static constant erred by about 25% against measured oxides. That one was 1.6 to 1.8 times too high for five of nine films with much La or Zr, and only 0.4 to 0.6 of the four highest measured constants, those of Nb₂O₅, SrTa₂O₆, LaLuO₃ and a bismuth borate.", "electronic_dielectric_constant": 3.24, "static_dielectric_constant": 11.4, "mean_born_charges_e": {"Al": 2.83, "Hf": 4.48, "La": 4.02, "N": -2.32, "O": -2.0, "Si": 3.14}}, "run_times": ["r²SCAN+rVV10 relaxation, perturbation theory with a field and Allen–Feldman sums in our DFT code (100 atoms): 471 s on 16 vCPUs (AMD EPYC)."]}